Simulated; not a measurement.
{"formula": "Ba2TaO3N", "space_group": "Cmcm", "property": "Seebeck coefficient against doping and temperature", "of": {"carriers": "holes"}, "method": {"name": "Boltzmann equation at a constant relaxation time, on HSE06's bands with spin–orbit coupling, as our own script fitted them to its levels and r²SCAN's", "program": "The DFT code and BoltzTraP2 26.3.1", "known_error": "In our only tests with gaps over 1 eV in r²SCAN, on three oxides and TiCoSb, whose gaps reach 2.2 eV, it fell short of all 14 measured coefficients, typically by a third."}, "notes": ["BoltzTraP2 interpolated the bands from 189 k-points that symmetry leaves distinct, and misses further points near the edges by about 1 meV.", "Each mass is that of one parabolic band with as many holes and the same conductivity or Seebeck coefficient.", "While one sign of carrier conducts, the coefficient depends on how the relaxation time changes with energy, and not on its length. The second set of values has scattering in proportion to the density of states, which in doped crystals missed measurements by more, nearly always falling short, and sometimes had the wrong sign.", "The highest power factor is sought among the dopings of 10¹⁷ to 10²¹ per cm³ that give the coefficient the carriers' own sign, and leave the Fermi level within 0.5 eV of the gap.", "Doping only moves the Fermi level in the static crystal's bands, which is crude at 10²¹ per cm³. Phonon drag and polarons are left out, and whether the crystal can be so doped or so heated isn't calculated.", "The remaining notes are on the crystal's structure and ground state.", "The gap in r²SCAN is typically 20 to 30% too narrow, by our tests."], "caution": "Some of these results are doubtful; see the notes after them.", "values": {"net_doping_per_cm3": [1e+18, 1e+19, 1e+20, 1e+21], "seebeck_coefficient_microvolt_per_K": {"300 K": [527, 329, 135, 20], "600 K": [589, 390, 194, 41], "900 K": [626, 427, 230, 61]}, "seebeck_coefficient_with_scattering_by_density_of_states_microvolt_per_K": {"300 K": [514, 316, 126, 10], "600 K": [575, 377, 180, 21], "900 K": [608, 410, 212, 35]}, "seebeck_coefficient_by_axis_microvolt_per_K": {"a": {"300 K": [420, 220, 13, 155], "600 K": [484, 286, 95, 223], "900 K": [626, 439, 294, 271]}, "b": {"300 K": [528, 329, 135, 16], "600 K": [588, 389, 192, 32], "900 K": [622, 424, 226, 47]}, "c": {"300 K": [527, 329, 134, 21], "600 K": [589, 391, 194, 43], "900 K": [627, 429, 232, 65]}}, "conductivity_over_relaxation_time_1e18_per_ohm_m_s": {"300 K": [0.051, 0.5, 4.9, 34], "600 K": [0.047, 0.47, 4.5, 34], "900 K": [0.043, 0.43, 4.2, 33]}, "conductivity_over_relaxation_time_by_axis_1e18_per_ohm_m_s": {"a": {"300 K": [4.1e-05, 0.00037, 0.0015, 0.007], "600 K": [1.6e-05, 0.00015, 0.00091, 0.013], "900 K": [1.1e-05, 0.00011, 0.00086, 0.023]}, "b": {"300 K": [0.043, 0.42, 4.1, 27], "600 K": [0.039, 0.39, 3.8, 27], "900 K": [0.036, 0.36, 3.5, 25]}, "c": {"300 K": [0.11, 1.1, 10, 76], "600 K": [0.1, 1.0, 9.8, 75], "900 K": [0.094, 0.94, 9.2, 73]}}, "fermi_level_below_the_valence_band_top_eV": {"300 K": [-0.1, -0.04, 0.04, 0.33], "600 K": [-0.25, -0.13, 0.01, 0.32], "900 K": [-0.41, -0.23, -0.03, 0.31]}, "conductivity_mass_in_electron_masses": {"300 K": [0.56, 0.56, 0.58, 0.82], "600 K": [0.6, 0.6, 0.62, 0.83], "900 K": [0.65, 0.65, 0.67, 0.86]}, "seebeck_mass_in_electron_masses": {"300 K": [1.3, 1.3, 1.1, 0.65], "600 K": [1.0, 1.0, 0.98, 0.68], "900 K": [0.93, 0.93, 0.89, 0.69]}, "highest_power_factor_over_relaxation_time_1e10_W_per_m_K2_s": {"300 K": 9.2, "600 K": 17, "900 K": 24}, "doping_at_that_power_factor_per_cm3": {"300 K": 6e+19, "600 K": 1e+20, "900 K": 2e+20}, "seebeck_coefficient_at_that_power_factor_microvolt_per_K": {"300 K": 172, "600 K": 171, "900 K": 173}, "gap_of_these_bands_eV": 1.97}, "structure": {"cell": {"a": 13.396, "b": 5.854, "c": 5.817}, "sites": [["Ba", "8g", 0.1454, 0.2383, 0.25], ["Ta", "4c", 0, 0.7306, 0.25], ["O", "4a", 0, 0, 0], ["O", "8g", 0.1504, 0.7615, 0.25], ["N", "4b", 0, 0.5, 0]], "relaxed_in": "r²SCAN", "starting_structure": "a calculated one from the Open Quantum Materials Database"}, "ground_state": {"method": "r²SCAN", "program": "dft", "energy_above_hull_meV_per_atom": 0, "magnetic_order": "none"}, "notes_on_the_results": {"notes": ["The bands are r²SCAN's, corrected by a fit to HSE06's own levels at 38 k-points. Near the edges the fit misses a point that is left out of it by about 1 meV, on average.", "The bands have a gap of 1.97 eV, against a gap of 1.37 eV in r²SCAN with spin–orbit coupling.", "Within 0.3 eV of their top, the valence bands have maxima at Γ (one valley).", "The values without an axis are for grains of all orientations side by side. It can conduct under 5% as well along a as it does at best, so the coefficient there is of little use."]}, "run_times": {"this_property": ["r²SCAN+SOC single point with band energies, 5 runs (14 atoms, 36 k-points): from 7 s (bands at 8 k-points) to 25 s (bands at 89 k-points) on 16 vCPUs (AMD EPYC), summing to 80 s.", "Gaussian-process model of a hybrid's correction to the bands, 3 runs: 1 to 2 s each on 4 vCPUs (AMD EPYC), summing to 4 s.", "HSE06+SOC single point with band energies, 2 runs (14 atoms, 3×3×3 k-mesh, light settings): 1.8 min (bands at 12 k-points) and 1.9 min (bands at 18 k-points) on 16 vCPUs (AMD EPYC).", "BoltzTraP2, band interpolation and Boltzmann transport (14 atoms, 5 bands, 189 irreducible k-points): 4 s on 4 vCPUs (AMD EPYC).", "BoltzTraP2, band interpolation and search for valleys (14 atoms, 5 bands, 189 irreducible k-points): 3 s on 4 vCPUs (AMD EPYC).", "Together these used 81 vCPU-minutes."]}}